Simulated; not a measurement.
{"formula": "AgPS3", "space_group": "C2/m", "property": "relaxed structure and formation energy", "method": {"name": "r²SCAN", "program": "dft", "known_error": "On compounds other than oxides and halides in our tests, it missed measured formation enthalpies by 0.06 eV per atom and volumes by 1.6% on average. Its competing phases and elements may have used any of our builds. Put on one zero, their energies agreed within 0.13 meV per atom in nine of ten, but about one magnetic run in fifty ended in another state."}, "notes": ["The hull is built from a list of measured and predicted phases of these elements, in the same method. Most of those were relaxed by a learned potential and then loosely by DFT, which in a few left the potential's cell as it was.", "In our tests the cohesive energies of 22 transition metals missed by 0.4 eV per atom on average, and a compound carries its elements' errors in proportion.", "A label such as S1 counts that element's sites, in the structure's order.", "The formation energy is relative to fcc Ag, black P (measured enthalpies usually start from red P or else from white P, which lies higher) and orthorhombic S₈.", "r²SCAN puts Cu's and Ag's filled d levels too high, so such a compound's gap is typically 0.6 to 1.1 eV too narrow, and can close."], "structure": {"cell": {"a": 11.251, "b": 7.016, "c": 7.069, "beta": 127.06}, "sites": [["Ag", "4g", 0, 0.2297, 0], ["P", "4i", 0.1524, 0, 0.7161], ["S", "4h", 0, 0.2216, 0.5], ["S", "4i", 0.2, 0, 1.0396], ["S", "4i", 0.3228, 0, 0.6987]], "relaxed_in": "r²SCAN", "before_relaxation": {"source": "a calculated one from the Alexandria database", "space_group": "C2/m", "cell": {"a": 10.994, "b": 7.254, "c": 7.627, "beta": 125.58}, "sites": [["Ag", "4g", 0, 0.245, 0], ["P", "4i", 0.1455, 0, 0.7081], ["S", "4h", 0, 0.2153, 0.5], ["S", "4i", 0.1743, 0, 0.9948], ["S", "4i", 0.3318, 0, 0.7169]]}}, "values": {"formation_energy_eV_per_atom": -0.24, "energy_above_hull_meV_per_atom": 6, "cohesive_energy_eV_per_atom": 3.26, "band_gap_eV": 1.57, "gap_is_direct": false, "least_direct_gap_eV": 1.9, "density_g_per_cm3": 3.51, "volume_Å3_per_atom": 22.26, "magnetic_order": "none", "dimensions_of_bonding": 3, "is_polar": false, "nearest_neighbours_Å": {"P–S": 1.99, "Ag–S": 2.64}, "neighbours": {"Ag": "4 S at 2.64 Å and 1 Ag at 3.22 Å [AgS₄, with angles of 88, 100, 105 and 135°]", "P": "4 S (1 at 1.99, 1 at 2.01 and 2 at 2.13 Å)", "S1": "2 P at 2.13 Å (86° apart)", "S2": "1 P at 2.01 Å and 2 Ag at 2.64 Å", "S3": "1 P at 1.99 Å and 2 Ag at 2.64 Å"}, "lowest_mixture_of_other_formulas": [{"formula": "Ag4P2S7", "space_group": "C2/c", "share_of_atoms": 0.65, "formation_energy_eV_per_atom": -0.259, "structure_is_from": "the Materials Project"}, {"formula": "P4S10", "space_group": "P-1", "share_of_atoms": 0.35, "formation_energy_eV_per_atom": -0.221, "structure_is_from": "the Materials Project"}], "energy_above_that_mixture_meV_per_atom": 6}, "measured": ["Measured at an unlisted temperature: a = 11.222 Å, b = 6.998 Å, c = 6.731 Å and β = 126.92° (Toffoli et al., Acta Crystallographica B, 1978; COD 2105351). The relaxed volume is 5.4% larger. In the measured cell, the relaxed fractional coordinates put every atom within 0.12 Å of its measured place.", "Measured: volume 21.13 Å³/atom (diffraction)."], "notes_on_the_results": {"notes": ["DFT reaches this structure both by itself and after a learned potential has taken the relaxation's first steps. No distortion of lower symmetry was looked for, except any that an order of spins or orbitals brings, so the crystal may be unstable against one.", "Through its 4 S, Ag shares edges with 2 Ag, and corners with 4 P. Through its 4 S, P shares an edge with 1 P, and corners with 4 Ag.", "Another structure of this formula, one built by analogy with a form of CuPS₃, in space group P4_2/mnm, lies 3 meV per atom above the crystal, which counts as a tie, and its volume is about 14% larger.", "The relaxed crystal is itself among the listed phases, one from the Materials Project, and the Materials Project or the COD lists a sample in its space group.", "No moments survive from a start with parallel spins.", "The band gap is indirect, from a point near k = (0.03, 0.22, −0.24) to the zone-boundary point k = (1, 0, −0.5). The least direct gap lies at a point near k = (0.43, 0, −0.12). Here k is in the reciprocal axes of the conventional cell."]}, "run_times": {"relaxation_and_ground_state": ["The learned potential PET-MAD, first guess at the structure, which DFT may not use (10 atoms): 12 s on 4 vCPUs (AMD EPYC).", "r²SCAN single point, 3 runs (10 atoms): from 10 s (48 k-points, spin-polarised) to 18 s (192 k-points) on 4 vCPUs (AMD EPYC), summing to 38 s.", "r²SCAN relaxation, 3 runs (10 atoms): from 7 s (3×3×3 k-mesh, 2 steps) to 15 s (48 k-points, 7 steps) on 4 vCPUs (AMD EPYC), summing to 34 s.", "r²SCAN single point with band energies (10 atoms, 48 k-points, bands at 98 k-points): 18 s on 16 vCPUs (AMD EPYC).", "r²SCAN single point with band energies, 2 runs (10 atoms, 48 k-points): 12 s (bands at 30 k-points) and 15 s (bands at 50 k-points) on 4 vCPUs (Intel Xeon).", "Together these used 12 vCPU-minutes."]}}